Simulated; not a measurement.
{"formula": "Na2ZnSi", "space_group": "Cmcm", "property": "plasma frequency and Fermi velocity", "method": {"name": "r²SCAN", "program": "The DFT code and BoltzTraP2 26.3.1", "known_error": "In our tests on 28 metals, its plasma frequencies missed the measured ones by 13% in the median and were mostly too high, most of all in the magnets Fe and FeSn, at 1.7 and 2.6 times the measured."}, "notes": ["BoltzTraP2 interpolated the bands from 490 irreducible k-points. The sums over the Fermi surface are at 300 K, without spin–orbit coupling. The plasma frequency is Drude's, unscreened. All electrons are taken to have one mean free path λ, which isn't calculated. Correlations that make electrons heavier are left out."], "caution": "Some of these results are doubtful; see the notes after them.", "structure": {"cell": {"a": 9.115, "b": 7.318, "c": 5.415}, "sites": [["Na", "8g", 0.1736, 0.3587, 0.25], ["Zn", "4a", 0, 0, 0], ["Si", "4c", 0, 0.7377, 0.25]], "relaxed_in": "r²SCAN", "starting_structure": "a calculated one, made by putting other elements into a structure from the Materials Project or the Crystallography Open Database and relaxing it with the learned potential PET-OMat"}, "values": {"plasma_frequency_eV": 0.65, "rms_fermi_velocity_1e5_m_per_s": 2.54, "resistivity_times_mean_free_path_1e-16_ohm_m2": 315, "lowest_plasma_frequency_eV": 0.42, "highest_plasma_frequency_eV": 0.86, "resistivity_times_mean_free_path_along_best_axis_1e-16_ohm_m2": 191, "resistivity_times_mean_free_path_along_worst_axis_1e-16_ohm_m2": 592}, "ground_state": {"method": "r²SCAN", "program": "dft", "energy_above_hull_meV_per_atom": 0, "magnetic_order": "none"}, "notes_on_the_results": {"notes": ["The plasma frequency is 0.86 eV along c, 0.59 along a and 0.42 along b, with a root mean square of 0.65. On their own k-mesh, these sums have 0.056 states per eV and atom at the Fermi level.", "The resistivity times λ is 191 × 10⁻¹⁶ Ω m² along c, 387 along a and 592 along b, with a harmonic mean of 315.", "In this method it has few carriers, whose number rests on a slight overlap of the bands, so these figures are only rough.", "The remaining notes are on the crystal's structure and ground state.", "The ground state's bands, in r²SCAN, touch or overlap only slightly, and that functional can close a real gap."]}, "run_times": {"this_property": ["r²SCAN single point with band energies (8 atoms, 240 k-points, bands at 80 k-points): 32 s on 4 vCPUs (Intel Xeon).", "r²SCAN single point with band energies, 4 runs (8 atoms, 240 k-points): from 9 s (bands at 200 k-points) to 11 s (bands at 320 k-points) on 16 vCPUs (Intel Xeon), summing to 40 s.", "BoltzTraP2, band interpolation and Boltzmann transport, 3 runs (8 atoms, 3 bands): from 3 s (80 irreducible k-points) to 4 s (490 irreducible k-points) on 4 vCPUs (AMD EPYC), summing to 10 s.", "Together these used 13 vCPU-minutes."]}}